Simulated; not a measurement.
{"formula": "CsHoZnTe3", "space_group": "Cmcm", "property": "the gap in a hybrid made for molecules, with unscreened exchange at long range", "method": {"name": "a long-range corrected hybrid, starting from the crystal as relaxed in r²SCAN+rVV10", "program": "dft", "settings": {"hybrid": "LC-wPBE"}, "run_in": "LC-ωPBE", "as_run": ["The DFT code calculated the crystal as relaxed in r²SCAN+rVV10, with no atom moved, in LC-ωPBE, which has no exact exchange at short range and 100% at long range, on PBE."], "in_general": "CAM-B3LYP (Yanai et al., 2004) and LC-ωPBE (Vydrov and Scuseria, 2006) lack a crystal's screening. Spin–orbit coupling and zero-point motion are left out. Allowing for those, in our tests CAM-B3LYP's gaps were 1 to 3 eV too wide in semiconductors and main-group oxides, and LC-ωPBE's 4 to 5, reaching 5 and 7 with partly filled d shells. CAM-B3LYP was within about 1 eV in alkali halides and alkaline-earth fluorides. The DFT code gives the levels and the moments. Our own scripts find the band edges, taking levels between the k-mesh's points from a like hybrid of shorter range.", "caveats": ["The 4f electrons of Ho are held in the core, so these bands lack their levels, some of which may really lie inside a gap.", "Spin–orbit coupling, which is left out, may narrow this gap. In our tests on 257 tellurides, pooled over methods from PBE and r²SCAN to hybrids and G₀W₀, it took 0.2 eV off the gap in the median, and up to 0.6.", "Our PAW files hold the 4f electrons of Ho in the core, as those of a trivalent ion, so its 4f moments and levels are left out unless a method treats that shell by name."]}, "notes": ["The DFT code calculated the crystal as relaxed in r²SCAN+rVV10, with no atom moved, in LC-ωPBE, which has no exact exchange at short range and 100% at long range, on PBE.", "The 4f electrons of Ho are held in the core, so these bands lack their levels, some of which may really lie inside a gap."], "structure": {"cell": {"a": 4.364, "b": 16.744, "c": 11.568}, "sites": [["Cs", "4c", 0, 0.2554, 0.25], ["Ho", "4a", 0, 0, 0], ["Zn", "4c", 0, 0.5402, 0.25], ["Te", "4c", 0, 0.9419, 0.25], ["Te", "8f", 0, 0.3775, 0.5562]], "relaxed_in": "r²SCAN+rVV10", "starting_structure": "a measured one from the Crystallography Open Database"}, "values": {"band_gap_by_LC-ωPBE_in_eV": 6.34}, "notes_on_the_results": {"notes": ["Band gap (LC-ωPBE): 6.34 eV, indirect, from Γ to the zone-boundary point k = (0, 1, 0). The least direct gap is 6.41 eV, at Γ. Spin–orbit coupling, which is left out, may narrow this gap. In our tests on 257 tellurides, pooled over methods from PBE and r²SCAN to hybrids and G₀W₀, it took 0.2 eV off the gap in the median, and up to 0.6. r²SCAN+rVV10's own gap is 1.70 eV, and direct. Here k is in the reciprocal axes of the conventional cell."]}, "run_times": {"this_calculation": ["LC-ωPBE single point (12 atoms, 24 k-points): 79 s on 16 vCPUs (AMD EPYC).", "The DFT code, double-range-separated hybrid single point with band energies (12 atoms, 24 k-points, bands at 3 k-points): 2.8 min on 16 vCPUs (Intel Xeon).", "Together these used 66 vCPU-minutes."]}}